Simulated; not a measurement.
{"formula": "GaBO3", "space_group": "R-3c", "property": "relaxed structure and ground state", "method": {"name": "MS2", "program": "VASP 6.6.1", "in_general": "The crystal is relaxed with density functional theory in VASP, a plane-wave PAW code, using MS2, a meta-GGA functional, with spin. DFT starts from a learned potential's guess (PET-MAD or PET-OMat) where that lies near the starting structure, and from the starting structure too where the guess goes far. A few collinear magnetic orders are tried wherever a moment survives, and the relaxation keeps the starting symmetry unless such an order lowers it. All this is at 0 K, for perfectly ordered crystals, without zero-point energy, spin–orbit coupling, a Hubbard U or long-range dispersion forces. VASP gives the energies, forces and stresses, and our own optimiser moves the atoms and the cell, with the stress corrected for the finite cutoff. In our tests, runs on one structure settled in states up to 0.17 eV per atom apart, and volumes were up to 8% too small."}, "structure": {"cell": {"a": 4.577, "c": 14.22}, "sites": [["Ga", "6b", 0, 0, 0], ["B", "6a", 0, 0, 0.25], ["O", "18e", 0.3005, 0, 0.25]], "relaxed_in": "MS2", "starting_structure": "a measured one from the Crystallography Open Database", "before_relaxation": {"space_group": "R-3c", "cell": {"a": 4.566, "c": 14.176}, "sites": [["Ga", "6b", 0, 0, 0], ["B", "6a", 0, 0, 0.25], ["O", "18e", 0.302, 0, 0.25]]}}, "values": {"volume_Å3_per_atom": 8.6, "density_g_per_cm3": 4.96, "formation_energy_eV_per_atom": -2.172, "band_gap_eV": 4.5, "least_direct_gap_eV": 4.51, "magnetic_order": "none"}, "measured": ["Measured at 100 K: a = 4.566 Å and c = 14.176 Å (Wang et al., Crystals, 2015; COD 1520321). The relaxed volume is 0.8% larger. In the measured cell, the relaxed fractional coordinates put every atom within 0.01 Å of its measured place."], "notes_on_the_results": {"notes": ["Relaxed GaBO₃: space group R-3c, 10 atoms in the primitive cell, 8.60 Å³ per atom, 4.96 g/cm³", "Neighbours: Ga has 6 O at 2.00 Å [GaO₆ octahedron]. B has 3 O at 1.38 Å. O has 1 B at 1.38 Å and 2 Ga at 2.00 Å. The shortest Ga–Ga distance is 3.55 Å.", "Formation energy: −2.172 eV per atom, from α-Ga (space group Cmce), α-rhombohedral B (space group R-3m) and O₂ molecules.", "Magnetism: no moments survive from a start with parallel spins.", "Band gap (MS2): 4.50 eV, indirect, from a point near k = (0.28, 0.28, 0) to Γ. The least direct gap is 4.51 eV, at Γ. Here k is in the reciprocal axes of the conventional cell."]}, "run_times": {"this_calculation": ["VASP, MS2 single point, 2 runs (10 atoms): 2.1 min (4×4×4 k-mesh, spin-polarised, light settings) and 2.9 min (245 k-points) on 4 vCPUs.", "The learned potential PET-OMat, finite-difference Hessian to precondition DFT's relaxation (10 atoms): 10 s on 4 vCPUs (AMD EPYC).", "VASP, MS2 relaxation (10 atoms, 4×4×4 k-mesh, 3 steps): 4.7 min on 4 vCPUs (Intel Xeon).", "VASP, MS2 single point with band energies (10 atoms, 100 k-points, bands at 105 k-points): 7.4 min on 4 vCPUs (AMD EPYC).", "Together these used 69 vCPU-minutes."]}}